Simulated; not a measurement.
{"formula": "Y2Zn3Ge4", "space_group": "Cmce", "property": "relaxed structure and formation energy", "method": {"name": "r²SCAN", "program": "dft", "known_error": "On alloys and other crystals with few anions or none in our tests, it missed measured formation enthalpies by 0.05 eV per atom and volumes by 1.5% on average. Its competing phases and elements may have used any of our builds. Put on one zero, their energies agreed within 0.13 meV per atom in nine of ten, but about one magnetic run in fifty ended in another state."}, "notes": ["A learned potential took the relaxation's first steps, and DFT finished it. No distortion of lower symmetry was looked for, except any that an order of spins or orbitals brings, so the crystal may be unstable against one.", "The hull is built from a list of measured and predicted phases of these elements, in the same method. Most of those were relaxed by a learned potential and then loosely by DFT, which in a few left the potential's cell as it was.", "In our tests the cohesive energies of 22 transition metals missed by 0.4 eV per atom on average, and a compound carries its elements' errors in proportion.", "The states at the Fermi level are averaged over about 0.1 eV.", "A label such as Zn1 counts that element's sites, in the structure's order.", "The formation energy is relative to hcp Y (ferromagnetic in r²SCAN, unlike the real metal; the moments lower that metal by about 40 meV per Y atom), hcp Zn and diamond Ge.", "Our list of phases has no other structure of this formula, so none was compared."], "structure": {"cell": {"a": 5.754, "b": 15.112, "c": 7.743}, "sites": [["Y", "8f", 0, 0.117, 0.4173], ["Zn", "4a", 0, 0, 0], ["Zn", "8e", 0.25, 0.2885, 0.25], ["Ge", "8e", 0.25, 0.4537, 0.25], ["Ge", "8f", 0, 0.1902, 0.0535]], "relaxed_in": "r²SCAN", "before_relaxation": {"source": "a calculated one from the Alexandria database", "space_group": "Cmce", "cell": {"a": 5.813, "b": 15.188, "c": 7.788}, "sites": [["Y", "8f", 0, 0.1158, 0.4167], ["Zn", "4a", 0, 0, 0], ["Zn", "8e", 0.25, 0.2871, 0.25], ["Ge", "8e", 0.25, 0.4534, 0.25], ["Ge", "8f", 0, 0.1887, 0.0489]]}}, "values": {"formation_energy_eV_per_atom": -0.433, "energy_above_hull_meV_per_atom": 102, "cohesive_energy_eV_per_atom": 3.56, "band_gap_eV": 0.0, "states_at_fermi_level_per_eV_per_atom": 0.31, "unenhanced_sommerfeld_coefficient_mJ_per_K2_per_mol_of_atoms": 0.74, "density_g_per_cm3": 6.55, "volume_Å3_per_atom": 18.7, "magnetic_order": "none", "dimensions_of_bonding": 3, "is_polar": false, "nearest_neighbours_Å": {"Zn–Ge": 2.5, "Y–Ge": 3.03}, "neighbours": {"Y": "8 Ge at 3.03 to 3.14 Å and 6 Zn (2 at 3.24, 2 at 3.28 and 2 at 3.44 Å)", "Zn1": "6 Ge (4 at 2.51 and 2 at 2.90 Å) and 4 Y at 3.44 Å", "Zn2": "5 Ge (1 at 2.50, 2 at 2.57 and 2 at 2.77 Å), 2 Zn at 2.88 Å and 4 Y (2 at 3.24 and 2 at 3.28 Å)", "Ge1": "3 Zn (1 at 2.50 and 2 at 2.51 Å), 2 Ge at 2.88 Å and 4 Y at 3.14 Å", "Ge2": "5 Zn (2 at 2.57, 2 at 2.77 and 1 at 2.90 Å) and 4 Y (1 at 3.03, 2 at 3.09 and 1 at 3.10 Å)"}, "shortest_distances_of_other_pairs_Å": {"Y–Y": 3.76}, "lowest_mixture_of_other_formulas": [{"formula": "Y4Zn5Ge6", "space_group": "Cmc2_1", "share_of_atoms": 0.805, "formation_energy_eV_per_atom": -0.639, "structure_is_from": "the Materials Project"}, {"formula": "Ge", "share_of_atoms": 0.123}, {"formula": "Y2Zn17", "space_group": "R-3m", "share_of_atoms": 0.073, "formation_energy_eV_per_atom": -0.283, "structure_is_from": "the Materials Project"}], "energy_above_that_mixture_meV_per_atom": 102}, "notes_on_the_results": {"notes": ["No lower state came from starting with parallel or opposed spins."]}, "run_times": {"relaxation_and_ground_state": ["The learned potential PET-MAD, first guess at the structure, which DFT may not use (18 atoms): 8 s on 4 vCPUs (AMD EPYC).", "r²SCAN single point, 2 runs (18 atoms): 22 s (96 k-points, light settings) and 29 s (36 k-points, spin-polarised) on 4 vCPUs (Intel Xeon).", "r²SCAN single point, 9 runs: from 6 s (18 atoms, 96 k-points, spin-polarised, light settings) to 51 s (36 atoms, 48 k-points, spin-polarised, light settings) on 16 vCPUs, summing to 3.0 min.", "r²SCAN relaxation (18 atoms, 120 k-points, 5 steps): 19 s on 16 vCPUs (Intel Xeon).", "r²SCAN single point with band energies (18 atoms, 144 k-points, bands at 136 k-points): 12 s on 16 vCPUs (AMD EPYC).", "Together these used 59 vCPU-minutes."]}}